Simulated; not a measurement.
{"formula": "C18H20N2NiO4", "space_group": "P-1", "property": "effective masses", "method": {"name": "r²SCAN+rVV10 without spin–orbit coupling or phonons, as the bare bands' conductivity masses, averaged over each edge's carriers at 300 K", "program": "The DFT code and BoltzTraP2 26.3.1"}, "notes": ["A carrier's mass is the harmonic mean over directions.", "The distance to the next band is the least at one k-point, among the states within 0.1 eV of the edge.", "A density-of-states mass gives the effective density of states at 300 K, and can lie under the conductivity mass where a band isn't parabolic.", "Values are capped at 50 mₑ. A heavier mass is only rough, and the interpolation's noise can make it far too light.", "Coordinates of k are in the reciprocal axes of the conventional cell."], "caution": "Some of these results are doubtful; see the notes after them.", "values": {"electron_mass_mₑ": "over 50", "electron_masses_by_direction_mₑ": {"at 7° from a": "over 50", "at 2° from the normal to the ab plane": "over 50", "at 2° from b": "over 50"}, "electron_density_of_states_mass_mₑ": 23, "effective_density_of_conduction_states_at_300_K_per_cm3": 2.8e+21, "conduction_bottom_at": "near k = (0.44, 0.33, −0.11)", "distance_to_the_next_conduction_band_eV": 0.31, "hole_mass_mₑ": 6.3, "hole_masses_by_direction_mₑ": {"at 4° from a": 2.3, "at 4° from the normal to the ac plane": 39, "at 11° from the normal to the ab plane": "over 50"}, "hole_density_of_states_mass_mₑ": 8.9, "effective_density_of_valence_states_at_300_K_per_cm3": 6.6e+20, "valence_top_at": "zone-boundary point k = (0, 0.5, 0)", "distance_to_the_next_valence_band_eV": 0.35}, "structure": {"cell": {"a": 6.387, "b": 7.599, "c": 8.478, "alpha": 97.71, "beta": 109.39, "gamma": 95.87}, "sites": [["N", "2i", 0.1147, 0.1035, 0.8513], ["H", "2i", 0.0333, 0.6714, 0.5155], ["H", "2i", 0.0987, 0.5997, 0.2524], ["H", "2i", 0.1442, 0.4117, 0.1273], ["H", "2i", 0.1668, 0.9908, 0.3049], ["H", "2i", 0.2331, 0.4309, 0.3503], ["H", "2i", 0.2441, 0.1693, 0.6074], ["H", "2i", 0.2666, 0.6455, 0.0432], ["H", "2i", 0.3815, 0.3825, 0.7332], ["H", "2i", 0.404, 0.8312, 0.5474], ["H", "2i", 0.4657, 0.7983, 0.2676], ["Ni", "1a", 0, 0, 0], ["C", "2i", 0.0999, 0.4544, 0.2388], ["C", "2i", 0.124, 0.6458, 0.7788], ["C", "2i", 0.1657, 0.6991, 0.6391], ["C", "2i", 0.2978, 0.6869, 0.9348], ["C", "2i", 0.3163, 0.1828, 0.8742], ["C", "2i", 0.3711, 0.2368, 0.727], ["C", "2i", 0.3731, 0.7893, 0.6562], ["C", "2i", 0.4519, 0.1672, 0.1856], ["C", "2i", 0.4886, 0.2209, 0.042], ["O", "2i", 0.0347, 0.9156, 0.3132], ["O", "2i", 0.2616, 0.075, 0.1785]], "relaxed_in": "r²SCAN+rVV10", "starting_structure": "a measured one from the Crystallography Open Database"}, "ground_state": {"method": "r²SCAN+rVV10", "program": "dft", "energy_above_hull_meV_per_atom": 210, "magnetic_order": "none"}, "notes_on_the_results": {"notes": ["Electrons, whose edge lies at a point near k = (0.44, 0.33, −0.11): 80 mₑ at 7° from a, 190 at 2° from the normal to the ab plane and 890 at 2° from b, with a harmonic mean of 160. Their density-of-states mass, with all bands and valleys, is 23.2 mₑ. At the edge's own wavevector, the next band lies 0.46 eV higher. Among the states within 0.1 eV of the edge, that vertical distance falls to about 0.31 eV.", "Holes, whose edge lies at the zone-boundary point k = (0, 0.5, 0): 2.26 mₑ at 4° from a, 39.2 at 4° from the normal to the ac plane and 170 at 11° from the normal to the ab plane, with a harmonic mean of 6.32. Their density-of-states mass, with all bands and valleys, is 8.86 mₑ. At the edge's own wavevector, the next band lies 0.54 eV lower. Among the states within 0.1 eV of the edge, that vertical distance falls to about 0.35 eV.", "HSE06 puts the conduction bottom at zone-boundary point k = (0, 0, 0.5), so the electrons' masses may differ from these.", "The gap of these bands, 1.81 eV, is well under HSE06's with spin–orbit coupling, 3.25, so their edges may be other states than the real ones, or have other shapes.", "The remaining notes are on the crystal's structure and ground state.", "In our tests on crystals of molecules, so narrow a gap in r²SCAN+rVV10 was typically 40 to 50% narrower than HSE06's."], "on_the_method": {"known_error": "We have no test on crystals of molecules or on bands as narrow as its electrons' and holes', whose masses depend strongly on the functional, and whose real carriers often hop as small polarons."}}, "run_times": {"this_property": ["r²SCAN+rVV10 single point with band energies, 5 runs (45 atoms, 36 k-points): from 7 s (bands at 1 k-point) to 38 s (bands at 320 k-points) on 16 vCPUs (Intel Xeon), summing to 1.9 min.", "BoltzTraP2, band interpolation and Boltzmann transport (45 atoms, 4 bands, 319 irreducible k-points): 2 s on 4 vCPUs (AMD EPYC).", "Together these used 31 vCPU-minutes."]}}